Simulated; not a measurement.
{"material": "amorphous SiO₂/largely crystalline HfO₂ with an oxide layer of 75% Sr and 25% Sc", "family": "dipole layers between amorphous silica and largely crystalline hafnia", "design": {"dopant": "Sc", "codopant": "Sr", "share": 75}, "added_cations_1e14_per_cm2": {"Sc": 1.81, "Sr": 5.44}, "method": "Learned potentials made this structure. NEP89 quenched the two films, and PET-MAD relaxed them, and then, with every mass set to 25 u, melted the middle of the stack at 5000 K, held it at 3200 K for 4.5 ps, cooled it to 1400 K in 9 ps and then to 100 K, and relaxed it. r²SCAN at 500 eV (PAW, Γ point, dipole correction) then relaxed it for up to 12 steps, towards 0.12 eV/Å. Atoms tagged 0 stayed where the potentials put them, and those tagged 2 moved as one body. The undoped stacks' and crystalline oxides' values were calculated beforehand in the DFT code, with the same PAW files. A threshold shift is the vacuum step of a blank, which is the same stack with a layer of HfO₂, less this stack's.", "check_against_measurements": "This method missed its check: for six elements, differences between mean shifts were 0.32 V off, where 0.25 was allowed and predicting no change gives 0.44. That supports a large change's direction, and not its size. The other quantities are unchecked. Measured with Sc alone, in other stacks: −0.05 V for a whole film of its oxide, with fixed charge taken out (Adachi et al., ECS Transactions 11(4), 157, 2007). Measured with Sr alone, in other stacks: the most negative of five caps of unknown dose (Kirsch et al., Applied Physics Letters, 2008), whose shifts were 0.25 to 0.6 V in size (Sivasubramani et al., VLSI Symposium 2007).", "limits": "There is no silicon channel, gate metal or fixed charge, and the layer was put at the interface by hand. The potentials have no explicit long-range electrostatics. PET-MAD's energies favour large dipoles more than r²SCAN's do, so it probably exaggerates differences between layers. The slab's free faces can set its gap. The melt's height is fixed by an assumed volume for each oxide, which the added thickness mostly repeats.", "note": "This is one small glass. Its step scatters from glass to glass by 0.6 to 1.2 V, depending on the layer, so only the mean of many is a prediction. A state's shares are as the DFT code divides it among the atoms, and another division would give other shares.", "zero_of_the_shifts": "The blank only adds HfO₂ to HfO₂, which should shift nothing, yet its vacuum step lies 0.26 ± 0.05 V from that of the stack with no layer, for an unknown cause. So the zero of these shifts is unsure by about that much, and those from the blank were mostly more negative than the measured ones.", "threshold_shift_of_all_cells_V": {"mean": -0.955, "standard_error": 0.077, "cells": 127, "mean_from_the_stack_with_no_layer": -0.691}, "r2SCAN": {"vacuum_step_hafnia_less_silica_eV": -2.117, "slab_gap_eV": 2.381, "highest_filled_state_shares": {"O": 0.95, "Si": 0.04, "Hf": 0.0, "Sr": 0.01, "Sc": 0.0}, "lowest_empty_state_shares": {"O": 0.44, "Si": 0.0, "Hf": 0.56, "Sr": 0.0, "Sc": 0.0}, "threshold_shift_V": 0.442, "largest_force_left_eV_per_angstrom": 0.92, "dopants": {"Sc": {"effective_coordination_number": 3.99, "oxygen_bond_angstrom": 2.025, "share_of_its_oxygens_on_Si": 0.22, "share_of_its_oxygens_on_Hf": 0.67}, "Sr": {"effective_coordination_number": 5.01, "oxygen_bond_angstrom": 2.532, "share_of_its_oxygens_on_Si": 0.52, "share_of_its_oxygens_on_Hf": 0.52}}, "Si_O_Si_bridges": 43, "oxygens_on_one_Si": 11, "O_O_bonds": 0}, "structure_from_the_learned_potentials": {"cell_angstrom": [10.5, 10.5, 29.0], "elements": "O O O Si O O O Si Si Si O O O O Si O O O O O O O O O O Si Si O O O Si Si O Si O O Si O O O Si Si Si O Si O O Si O O O O O O O O Si O Si O O Si Si O Si O Si Si O Si O O O Hf O O Hf O O Hf O O O Hf O O Hf Hf Hf O O Hf Hf O O O Hf Hf O O O O O O O Hf O Hf Hf Hf O O O O O O O Hf O O Hf O O Hf O Hf O O O Hf Hf O Hf O O O O O O O O Hf Hf O O Sr Sr O Sc O O Sr O O O Sc O Sr O Sr Sr", "tags": "10011101101011011000001010011010111000100000101001110010001011000011011122122111111212222111221121222212211112121222111122112111111121211222212111111111111111111", "positions_angstrom": [[7.318, 4.982, 11.943], [8.244, 7.063, 5.126], [1.873, 1.411, 6.945], [1.435, 3.765, 11.842], [10.452, 3.986, 12.558], [2.469, 6.346, 10.067], [1.326, 9.439, 7.214], [6.406, 4.976, 10.58], [10.15, 2.632, 9.68], [7.905, 9.722, 8.421], [9.023, 2.337, 10.944], [9.821, 8.393, 6.404], [4.916, 0.989, 13.795], [2.083, 2.557, 12.732], [4.308, 3.884, 6.334], [0.357, 0.851, 10.149], [5.854, 3.492, 10.02], [9.495, 9.501, 8.751], [7.973, 9.884, 5.21], [5.726, 4.216, 5.611], [7.394, 2.097, 5.478], [3.8, 10.243, 7.439], [10.235, 1.361, 13.046], [7.485, 3.846, 7.527], [7.288, 5.689, 9.401], [7.238, 3.66, 5.914], [0.405, 1.994, 6.694], [1.016, 3.306, 10.346], [8.208, 3.067, 13.456], [1.698, 5.361, 7.681], [4.728, 7.886, 12.985], [2.68, 9.256, 8.062], [3.441, 4.045, 10.495], [1.214, 10.128, 10.695], [5.468, 6.898, 14.018], [7.784, 0.582, 7.54], [1.443, 4.853, 6.15], [3.001, 4.612, 5.64], [2.236, 5.13, 12.254], [8.394, 4.509, 5.136], [8.338, 4.94, 8.385], [3.43, 1.327, 7.335], [1.965, 6.646, 8.62], [0.536, 7.417, 8.677], [4.769, 10.155, 14.693], [4.382, 4.26, 7.938], [9.39, 4.141, 9.304], [0.031, 8.687, 7.807], [7.431, 8.528, 7.383], [2.473, 9.683, 9.638], [2.596, 0.703, 17.993], [3.509, 7.165, 12.185], [0.649, 3.451, 6.058], [0.347, 5.81, 5.347], [7.047, 9.834, 9.753], [4.195, 2.248, 6.247], [9.213, 5.822, 5.662], [9.158, 5.789, 7.289], [7.321, 4.483, 13.503], [9.852, 1.128, 5.814], [5.804, 4.071, 13.877], [1.408, 1.123, 13.049], [8.248, 0.815, 5.986], [3.086, 7.684, 8.001], [8.273, 8.459, 5.967], [10.147, 2.132, 8.09], [3.438, 5.689, 11.186], [4.346, 3.421, 9.325], [3.798, 1.894, 8.807], [9.441, 2.716, 12.453], [0.446, 8.874, 11.361], [5.08, 5.846, 10.91], [9.193, 0.958, 21.598], [5.269, 9.794, 22.299], [6.252, 9.177, 19.738], [3.996, 2.652, 23.497], [5.468, 6.115, 21.986], [9.553, 7.907, 21.066], [1.434, 7.707, 18.362], [1.192, 5.91, 17.21], [2.156, 6.231, 20.702], [7.19, 5.036, 18.104], [0.149, 1.659, 16.661], [2.889, 7.677, 23.243], [7.935, 5.537, 14.629], [1.101, 4.328, 21.804], [5.362, 2.582, 21.956], [7.823, 0.915, 23.135], [0.431, 6.324, 21.786], [8.494, 7.011, 18.714], [8.406, 2.954, 18.863], [2.246, 0.885, 19.922], [2.649, 4.33, 23.106], [3.45, 9.632, 23.692], [8.978, 3.794, 21.356], [7.392, 6.537, 20.957], [0.03, 2.526, 22.063], [2.29, 4.298, 19.783], [6.068, 8.063, 22.788], [6.917, 5.902, 23.484], [3.855, 4.235, 21.461], [6.383, 4.3, 21.58], [0.346, 9.999, 19.687], [8.783, 9.436, 23.097], [1.194, 8.272, 22.334], [9.98, 8.375, 18.419], [0.66, 2.361, 19.983], [5.133, 2.662, 15.042], [8.414, 5.053, 19.762], [8.044, 7.536, 22.658], [3.126, 2.796, 15.364], [9.192, 2.585, 23.616], [2.056, 6.267, 15.577], [1.518, 2.66, 23.669], [1.619, 6.086, 23.548], [1.173, 0.669, 22.128], [4.593, 8.135, 17.877], [6.422, 7.472, 18.795], [1.614, 0.425, 14.485], [2.999, 5.706, 18.386], [10.28, 9.765, 21.535], [3.922, 7.705, 21.585], [8.909, 9.765, 17.652], [2.132, 1.389, 16.128], [6.206, 10.472, 23.874], [8.388, 5.962, 16.63], [5.094, 6.43, 19.857], [9.855, 4.604, 16.991], [10.375, 5.34, 19.716], [3.249, 7.465, 19.503], [10.295, 2.949, 18.068], [6.852, 7.291, 16.639], [7.955, 4.228, 22.982], [5.816, 8.767, 12.2], [6.486, 0.853, 21.57], [6.848, 2.065, 16.0], [5.084, 3.838, 16.712], [6.716, 2.667, 23.465], [9.347, 5.961, 22.994], [3.872, 0.855, 21.621], [4.074, 5.943, 23.506], [4.488, 10.189, 18.093], [2.748, 1.051, 23.267], [3.275, 2.538, 19.803], [2.155, 0.157, 11.964], [4.441, 6.054, 16.123], [7.81, 0.525, 19.398], [3.983, 0.129, 16.083], [7.092, 7.95, 14.643], [3.361, 9.618, 19.728], [6.209, 9.641, 15.207], [8.596, 9.305, 11.579], [5.697, 1.202, 18.478], [10.016, 7.189, 16.682], [1.571, 3.844, 17.913], [6.476, 2.989, 17.694], [3.877, 8.966, 13.972], [1.377, 7.456, 13.385], [8.663, 8.815, 13.947], [8.624, 0.37, 15.415], [4.85, 10.412, 10.771]]}, "structure_after_r2SCAN": {"cell_angstrom": [10.5, 10.5, 29.0], "elements": "O O O Si O O O Si Si Si O O O O Si O O O O O O O O O O Si Si O O O Si Si O Si O O Si O O O Si Si Si O Si O O Si O O O O O O O O Si O Si O O Si Si O Si O Si Si O Si O O O Hf O O Hf O O Hf O O O Hf O O Hf Hf Hf O O Hf Hf O O O Hf Hf O O O O O O O Hf O Hf Hf Hf O O O O O O O Hf O O Hf O O Hf O Hf O O O Hf Hf O Hf O O O O O O O O Hf Hf O O Sr Sr O Sc O O Sr O O O Sc O Sr O Sr Sr", "tags": "10011101101011011000001010011010111000100000101001110010001011000011011122122111111212222111221121222212211112121222111122112111111121211222212111111111111111111", "positions_angstrom": [[7.392, 4.8, 11.8], [8.244, 7.063, 5.126], [1.873, 1.411, 6.945], [1.747, 3.579, 11.569], [10.744, 3.741, 12.357], [2.509, 6.262, 10.038], [1.326, 9.439, 7.214], [6.411, 4.898, 10.514], [10.152, 2.8, 9.569], [7.905, 9.722, 8.421], [9.216, 2.2, 10.788], [9.821, 8.393, 6.404], [5.443, 0.657, 13.423], [2.332, 2.282, 12.371], [4.308, 3.884, 6.334], [0.474, 0.296, 10.44], [5.85, 3.43, 9.972], [9.495, 9.501, 8.751], [7.973, 9.884, 5.21], [5.726, 4.216, 5.611], [7.394, 2.097, 5.478], [3.8, 10.243, 7.439], [10.449, 1.16, 12.951], [7.485, 3.846, 7.527], [7.261, 5.667, 9.357], [7.238, 3.66, 5.914], [0.405, 1.994, 6.694], [1.134, 3.156, 10.09], [8.435, 2.861, 13.232], [1.698, 5.361, 7.681], [4.832, 7.656, 13.021], [2.68, 9.256, 8.062], [3.412, 3.939, 10.497], [1.508, 9.677, 10.846], [5.6, 6.606, 13.96], [7.784, 0.582, 7.54], [1.443, 4.853, 6.15], [3.001, 4.612, 5.64], [2.34, 4.986, 12.221], [8.394, 4.509, 5.136], [8.338, 4.94, 8.385], [3.43, 1.327, 7.335], [1.965, 6.646, 8.62], [0.536, 7.417, 8.677], [5.128, 9.93, 14.437], [4.382, 4.26, 7.938], [9.419, 4.258, 9.338], [0.031, 8.687, 7.807], [7.431, 8.528, 7.383], [2.691, 9.518, 9.672], [2.978, 0.189, 17.579], [3.572, 7.058, 12.197], [0.649, 3.451, 6.058], [0.347, 5.81, 5.347], [7.141, 9.808, 9.806], [4.195, 2.248, 6.247], [9.213, 5.822, 5.662], [9.158, 5.789, 7.289], [7.55, 4.251, 13.314], [9.852, 1.128, 5.814], [6.098, 3.853, 13.878], [1.655, 0.931, 12.923], [8.248, 0.815, 5.986], [3.086, 7.684, 8.001], [8.273, 8.459, 5.967], [10.147, 2.132, 8.09], [3.473, 5.66, 11.189], [4.345, 3.372, 9.296], [3.798, 1.894, 8.807], [9.718, 2.508, 12.308], [0.786, 8.379, 11.461], [5.099, 5.75, 10.876], [9.689, 0.404, 21.248], [5.766, 9.24, 21.949], [6.941, 8.502, 19.762], [4.492, 2.098, 23.146], [5.965, 5.561, 21.636], [10.075, 7.344, 20.697], [1.917, 7.203, 18.064], [1.604, 5.404, 16.928], [2.643, 5.688, 20.367], [7.628, 4.574, 17.751], [0.449, 1.242, 16.537], [3.385, 7.123, 22.892], [8.286, 5.321, 14.323], [1.597, 3.774, 21.453], [5.859, 2.027, 21.606], [8.319, 0.361, 22.784], [0.928, 5.77, 21.436], [9.031, 6.471, 18.391], [8.771, 2.455, 18.628], [2.74, 0.306, 19.525], [3.145, 3.776, 22.755], [3.946, 9.078, 23.341], [9.499, 3.295, 21.015], [7.901, 5.944, 20.618], [0.527, 1.972, 21.713], [2.779, 3.734, 19.443], [6.564, 7.509, 22.438], [7.414, 5.348, 23.133], [4.351, 3.681, 21.11], [6.88, 3.746, 21.229], [0.848, 9.475, 19.348], [9.279, 8.882, 22.746], [1.691, 7.718, 21.983], [10.47, 7.888, 18.086], [1.164, 1.846, 19.662], [5.482, 2.262, 14.846], [8.873, 4.545, 19.397], [8.54, 6.982, 22.307], [3.512, 2.721, 14.945], [9.688, 2.031, 23.266], [2.467, 5.784, 15.331], [2.014, 2.106, 23.318], [2.116, 5.532, 23.197], [1.669, 0.115, 21.778], [5.121, 7.659, 17.614], [6.928, 6.98, 18.538], [1.862, 0.478, 14.434], [3.414, 5.165, 18.056], [10.776, 9.211, 21.184], [4.419, 7.151, 21.234], [9.353, 9.25, 17.367], [2.518, 1.469, 16.013], [6.703, 9.918, 23.524], [8.834, 5.57, 16.297], [5.577, 5.889, 19.509], [10.274, 4.159, 16.7], [10.898, 4.666, 19.264], [3.745, 6.968, 19.164], [10.67, 2.541, 17.883], [7.38, 6.937, 16.387], [8.451, 3.674, 22.631], [5.994, 8.548, 12.352], [6.982, 0.299, 21.219], [7.299, 1.723, 15.726], [5.358, 3.18, 16.65], [7.213, 2.113, 23.114], [9.844, 5.407, 22.643], [4.369, 0.301, 21.27], [4.57, 5.389, 23.155], [4.88, 9.72, 17.482], [3.244, 0.497, 22.917], [3.757, 1.988, 19.423], [2.447, -0.219, 12.079], [4.802, 5.413, 15.858], [8.259, -0.042, 19.1], [4.432, 0.29, 15.699], [7.325, 7.712, 14.411], [3.877, 9.112, 19.293], [6.365, 9.302, 15.304], [9.073, 9.419, 11.39], [6.146, 0.521, 18.129], [10.507, 6.758, 16.321], [2.073, 3.189, 17.48], [6.897, 2.452, 17.458], [4.061, 8.772, 14.014], [1.329, 7.031, 13.404], [8.901, 8.608, 13.78], [9.128, 0.063, 15.208], [5.023, 10.252, 10.895]]}, "run_times": ["melt and quench of 2 cells with the learned potential PET-MAD, 64 runs (161 atoms): 1,983 to 5,101 s each on 4 vCPUs (AMD EPYC, Intel Xeon).", "r²SCAN relaxation, 127 runs (161 atoms): 94 to 748 s each on 16 vCPUs (AMD EPYC, Intel Xeon).", "HSE06 single point, 4 runs (161 atoms): 388 to 964 s each on 16 vCPUs (AMD EPYC, Intel Xeon)."]}